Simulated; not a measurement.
{"formula": "Sr3Fe2O5", "space_group": "Immm", "property": "orbital make-up of the electronic states", "method": {"name": "r²SCAN+U (U = 2.5 eV on Fe), with Löwdin's projections of the states", "program": "our DFT code", "known_error": "In our tests on eleven compounds of Cr to Ni, VASP's U, which acts on other orbitals than our DFT code's, gave the d states 1 to 9 points more of the valence edge, in one made the lowest empty state another band's, and moved the d states' centre up by up to 0.4 eV and the anion's p down by up to 0.6 in the five where those were compared, while another choice of orbitals often changes a share by 10 to 60% of itself."}, "notes": ["Our DFT code projects the states on free atoms' orbitals, made orthogonal by Löwdin's method, and our own script averages over energy, so counts and shares are approximate.", "A shell's centre is the mean energy of the middle 80% of its filled states, over all its element's atoms, and its marks are the means around their 10% and 90% points. Its count includes its share of the bonds, so a formally empty shell has one too.", "What a shell has below the lowest energy that is counted, as in the 2s bands of N, O and F, is left out, so its count can be short.", "Energies are from the valence-band top, and states are counted down to −12 eV. A shell may have gaps between its marks, so its centre is a mean and needn't be a level. Weight in a distant band can pull a mark far out, and the centre too.", "The U lowers the filled states of the shell that it acts on and raises the empty ones, so these figures depend on its size.", "The shares of the highest filled and the lowest empty state are means over any states that are degenerate with them. Those within 0.3 eV can differ, since a flatter band nearby can outweigh that state.", "The rest of the states lies in shells that aren't named, such as most elements' outer s, or in no orbital, as between the atoms. Most metals' empty p shells aren't projected on, so their neighbours' counts and shares take in part of that weight.", "The empty d shell of Sr is projected on for the shares, and not for the counts.", "The d shell of Sr is wide enough to take in part of the neighbours' states, so its weight in the filled states can be too high.", "The remaining notes are on the crystal's structure and ground state.", "In our tests on oxides, the gap in r²SCAN with a U missed measured ones by 0.5 eV on average, and was about as often too wide as too narrow.", "r²SCAN+U can choose the wrong magnetic order, or give one to a crystal that really has none."], "caution": "The crystal's structure or ground state is in some doubt; see the notes after the results.", "values": {"filled_shells": {"Fe 3d": {"electrons_per_atom": 6.1, "centre_eV": -3.96, "lower_mark_eV": -5.7, "upper_mark_eV": -0.7}, "O 2p": {"electrons_per_atom": 5.3, "centre_eV": -2.7, "lower_mark_eV": -5.0, "upper_mark_eV": -1.3}}, "shares_within_0.3_eV_of_the_valence_band_top_percent": {"O 2p": 58, "Fe 3d": 33, "Sr 4d": 2, "the rest": 6}, "shares_within_0.3_eV_of_the_conduction_band_bottom_percent": {"Sr 4d": 79, "Fe 3d": 5, "O 2p": 4, "the rest": 13}, "shares_of_the_highest_filled_state_percent": {"O 2p": 63, "Fe 3d": 31, "Sr 4d": 1, "the rest": 5}, "shares_of_the_lowest_empty_state_percent": {"Sr 4d": 83, "O 2p": 3, "Fe 3d": 2, "the rest": 12}}, "structure": {"cell": {"a": 3.501, "b": 3.971, "c": 20.941}, "sites": [["Sr", "2a", 0, 0, 0], ["Sr", "4i", 0, 0, 0.1878], ["Fe", "4i", 0, 0, 0.4036], ["O", "2c", 0.5, 0.5, 0], ["O", "4i", 0, 0, 0.3073], ["O", "4j", 0.5, 0, 0.0956]], "relaxed_in": "r²SCAN+U (U = 2.5 eV on Fe)", "starting_structure": "a calculated one from the Materials Project"}, "ground_state": {"method": "r²SCAN+U", "program": "our DFT code", "energy_above_hull_meV_per_atom": 15, "magnetic_order": "antiferromagnetic"}, "notes_on_the_results": {"notes": ["The remaining notes are on the crystal's structure and ground state.", "The lowest calculated mixture of competing phases rests on the fitted energy of Fe, with which that metal's compounds are usually off by 0.1 eV for each of its atoms, and seldom by over 0.3. Alloys and other metal-rich compounds of Fe are left out in r²SCAN+U, and one of them might lower the mixture.", "The electrons with a U may settle in several states, and this is the lowest that a search found in this cell."]}, "run_times": {"this_property": ["Our DFT code, r²SCAN+U single point with density of states, 2 runs (20 atoms, 5×5×5 k-mesh, 11×11×11 k-mesh for the density of states, spin-polarised): 69 s to 5.6 min each on 16 vCPUs (AMD EPYC).", "Of these, the runs added for the analysis of the shells used 18 vCPU-minutes.", "Of these, the runs added for the analysis of the band edges used 90 vCPU-minutes."]}}